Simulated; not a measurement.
{"material": "P2₁/m MoTe₂(001) on P4/mmm BaNb₇O₉(001)", "family": "joints between two conductors", "design": {"substrate": "BaNb7O9", "film": "MoTe2 P2_1/m", "fit": 1}, "method": "One abrupt interface between two stoichiometric slabs in vacuum, at 0 K, with the film strained to the substrate. Indices are on the axes of each space group's standard setting. Each crystal was relaxed beforehand in r²SCAN+rVV10 in VASP. The learned potential PET-MAD ranked its faces and endings, and with D3 chose the arrangement, and but for magnetic metals and some other magnets set the film's thinning and inner displacements and each slab's far face, which DFT holds as they are. r²SCAN+rVV10 in our DFT code (PAW, 480 eV, dipole correction) relaxed up to 6 Å on each side of the interface, and the same atoms of each slab alone, for up to three pairs of endings. The values are those of the pair with the highest work of separation less the cost of its two cuts, which is the potential's less what the bare slabs gain in DFT.", "check_against_measurements": {"summary": "The works were compared with published values for 30 pairs. The 6 pairs of solid elements, whose values rest on estimated surface energies, were 0.27 J/m² off (root mean square), but the 24 of a metal on a carbide, nitride or boride, mostly measured as liquid drops and then raised by 28% (the median by which the solid metals' calculated surface energies exceed their liquids' measured surface tensions), were 1.3 J/m² too high on average, and their differences hardly beat predicting none (1.15 against 1.26 J/m²). The work functions of 41 faces, nearly all of elements, were 0.31 eV off, and 0.11 eV too low on average. Works between other compounds, and the distance, are unchecked. About a fifth of the library was added after this comparison: most of its magnets, ordered alloys and semimetals, every crystal of over 24 atoms, and those with Pr, Nd or a noble gas.", "properties": {"work of separation": {"bar": "missed, with an error in a change of 1.18 J/m², against a bar of 0.45 and 1.44 for predicting no change", "least_change_taken_as_resolved": "1.45 J/m²"}, "contact potential": {"bar": "missed, with an error in a change of 0.41 eV, against a bar of 0.30 and 0.82 for predicting no change", "least_change_taken_as_resolved": "0.45 eV"}}}, "warnings": ["Nothing tests how far the two crystals would react in time, or whether this interface could be grown. Other faces, endings or oxygen contents can give very different values."], "caution": "Some of these results are doubtful; see the notes after them.", "substrate": {"formula": "BaNb7O9", "space_group": "P4/mmm", "lattice_lengths_A": [4.191, 4.191, 12.408], "face": "(001)", "cells_in_the_ending": 1, "outer_planes_before_relaxing": "BaO, NbO₂ at 2.0 Å", "on_the_relaxed_bare_face": "each element's outermost atom lies at a depth of 0.0 Å for O, 0.1 Å for Ba and 2.0 Å for Nb", "bare_work_function_eV": 1.22}, "film": {"formula": "MoTe2", "space_group": "P2_1/m", "lattice_lengths_A": [6.331, 3.497, 14.167], "face": "(001)", "cells_in_the_ending": 1, "outer_planes_before_relaxing": "Te, Te at 0.6 Å, Mo₂ at 2.1 Å", "on_the_relaxed_bare_face": "each element's outermost atom lies at a depth of 0.0 Å for Te and 2.0 Å for Mo", "note": "The lattice lengths are the unstrained crystal's, and the bare levels the strained film's.", "bare_work_function_eV": 4.66}, "fit": "5 cells of MoTe₂(001) on 6 of BaNb₇O₉(001), with [1-20] along [120], in 105.4 Å² and 162 atoms; the film is strained by −0.4% and −4.4% in the plane and +4.0% along its normal", "values": {"work_of_separation_J_per_m2": 0.79, "shortest_distance_across_A": 3.43, "contact_potential_eV": 3.44}, "standard_errors": {"work_of_separation_J_per_m2": 0.01, "contact_potential_eV": 0.9, "shortest_distance_across_A": 0.28}, "definitions": {"work_of_separation_J_per_m2": "The energy to part the interface into two relaxed slabs, with the film still strained.", "shortest_distance_across_A": "The shortest distance between an atom of the substrate and one of the film.", "contact_potential_eV": "The film's work function less the substrate's, on the bare faces that join.", "standard_errors": "Rough allowances for tied endings, a field in a slab, charge in r²SCAN's bands or a semimetal's gap on the k-mesh. They aren't statistical, and leave out the method's own error."}, "search": ["the learned potential PET-MAD, with D3's dispersion, relaxed 32 placings of 4 pairs of endings, and has a work of separation of 0.86 J/m² for this one", "BaNb₇O₉ ends, before relaxing and in one cell of its face, in BaO, NbO₂ at 2.0 Å", "MoTe₂ ends, before relaxing and in one cell of its face, in Te, Te at 0.6 Å, Mo₂ at 2.1 Å"], "other_endings": ["in the same DFT with MoTe₂ ending in another arrangement of the same planes, which ranks 0.00 J/m² behind: contact potential +3.45 eV and work of separation 0.79 J/m², with a bare work function of 4.68 eV for MoTe₂ and Te–O nearest across (its joined cell's furthest atom, of Te, moved 0.61 Å)", "in the same DFT with BaNb₇O₉ ending in NbO₂, Nb₂O at 2.1 Å, which ranks 0.02 J/m² behind: contact potential +1.64 eV and work of separation 0.77 J/m², with a bare work function of 3.03 eV for BaNb₇O₉ and Te–Nb nearest across (its joined cell's furthest atom, of Te, moved 0.64 Å)", "another pair of endings ties with the first, in this ranking or in the potential's alone, so its values could have come first"], "bonding": "shortest distance across 3.43 Å (Te–O, the film's atom first); contacts within 1.17 times their covalent radii and 0.7 Å of both atoms' shortest: Te–Ba 12.3 per nm² at 3.50–4.07 Å", "structure": {"cell_A": [[4.191, 8.382, 0.0], [-8.382, 8.382, 0.0], [0.0, 0.0, 38.4]], "symbols": "O O Nb Nb Nb O Nb O O O Nb Nb Nb O O Ba O O O Nb Nb Nb O Nb O O O Nb Nb Nb O O Ba O O O Nb Nb Nb O Nb O O O Nb Nb Nb O O Ba O O O Nb Nb Nb O Nb O O O Nb Nb Nb O O Ba O O O Nb Nb Nb O Nb O O O Nb Nb Nb O O Ba O O O Nb Nb Nb O Nb O O O Nb Nb Nb O O Ba O Te Te Mo Mo Te Te Te Te Mo Mo Te Te Te Te Mo Mo Te Te Te Te Mo Mo Te Te Te Te Mo Mo Te Te Te Te Mo Mo Te Te Te Te Mo Mo Te Te Te Te Mo Mo Te Te Te Te Mo Mo Te Te Te Te Mo Mo Te Te", "substrate_atoms": 102, "positions_from_the_learned_potential_A": [[-4.2, 6.29, 6.81], [-2.11, 4.2, 6.81], [-2.1, 6.3, 6.94], [-4.2, 6.29, 8.84], [-2.1, 4.18, 8.84], [-0.0, 12.58, 9.01], [-2.1, 6.29, 11.06], [-4.2, 6.29, 11.03], [-2.11, 4.2, 11.03], [-4.19, 4.19, 13.11], [-4.2, 6.29, 13.16], [-2.1, 4.19, 13.16], [-2.08, 6.29, 15.22], [-4.18, 6.29, 15.26], [-2.1, 4.19, 15.25], [-0.04, 12.55, 17.32], [-2.02, 6.26, 17.16], [-4.2, 10.48, 6.81], [-2.11, 8.39, 6.81], [-2.1, 10.49, 6.94], [-4.2, 10.48, 8.84], [-2.1, 8.37, 8.84], [-4.19, 8.39, 9.01], [-2.1, 10.48, 11.06], [-4.2, 10.48, 11.03], [-2.11, 8.39, 11.03], [-4.19, 8.38, 13.11], [-4.2, 10.48, 13.16], [-2.09, 8.38, 13.16], [-2.08, 10.47, 15.19], [-4.19, 10.48, 15.24], [-2.1, 8.38, 15.26], [-4.29, 8.44, 17.22], [-2.06, 10.5, 17.15], [-4.2, 14.67, 6.81], [-2.11, 12.58, 6.81], [-6.29, 6.3, 6.94], [-4.2, 14.67, 8.84], [-2.1, 12.57, 8.84], [-4.19, 12.58, 9.01], [-6.29, 6.29, 11.06], [-4.2, 14.67, 11.03], [-2.11, 12.58, 11.03], [-4.19, 12.58, 13.1], [-4.19, 14.67, 13.16], [-2.09, 12.57, 13.16], [-6.28, 6.29, 15.18], [-4.19, 14.67, 15.25], [-2.1, 12.57, 15.25], [-4.19, 12.54, 17.17], [-6.29, 6.34, 17.14], [-0.01, 2.1, 6.81], [-6.3, 8.39, 6.81], [-6.29, 10.49, 6.94], [-0.01, 2.1, 8.84], [-6.29, 8.37, 8.84], [4.19, 8.39, 9.01], [-6.29, 10.48, 11.06], [-0.0, 2.1, 11.03], [-6.3, 8.39, 11.03], [-0.0, 0.01, 13.11], [0.0, 2.1, 13.16], [-6.29, 8.38, 13.15], [-6.3, 10.49, 15.18], [-0.01, 2.1, 15.27], [-6.29, 8.39, 15.24], [-8.3, 8.32, 17.23], [-6.25, 10.47, 17.14], [-0.01, 6.29, 6.81], [2.08, 4.2, 6.81], [2.09, 6.3, 6.94], [-0.01, 6.29, 8.84], [-6.29, 12.57, 8.84], [-0.0, 4.19, 9.01], [2.09, 6.29, 11.06], [-0.0, 6.29, 11.03], [2.09, 4.2, 11.03], [-0.0, 4.19, 13.11], [-0.0, 6.29, 13.16], [-6.29, 12.57, 13.16], [2.08, 6.3, 15.2], [0.0, 6.29, 15.24], [2.1, 4.2, 15.25], [0.05, 4.24, 17.34], [2.06, 6.29, 17.16], [-0.01, 10.48, 6.81], [2.08, 8.39, 6.81], [-2.1, 2.11, 6.94], [-0.01, 10.48, 8.84], [2.09, 8.37, 8.84], [-0.0, 8.39, 9.01], [-2.1, 2.1, 11.06], [-0.0, 10.48, 11.03], [2.09, 8.39, 11.03], [-0.0, 8.38, 13.11], [0.0, 10.48, 13.16], [2.09, 8.37, 13.16], [2.09, 10.49, 15.23], [-0.0, 10.48, 15.24], [2.11, 8.39, 15.26], [-0.03, 8.4, 17.42], [1.99, 10.53, 17.17], [1.48, 5.18, 31.59], [-4.37, 16.08, 31.07], [0.45, 6.71, 29.61], [-5.38, 14.04, 29.42], [-0.57, 4.67, 27.98], [1.96, 7.18, 27.44], [-1.6, 6.19, 24.33], [1.72, 5.34, 23.84], [-0.56, 4.67, 22.36], [2.74, 7.34, 22.19], [0.47, 6.68, 20.73], [-4.57, 14.28, 20.2], [-6.06, 10.21, 31.59], [-3.53, 12.72, 31.07], [1.28, 3.35, 29.61], [-4.54, 10.68, 29.42], [0.27, 1.31, 27.98], [-5.58, 12.21, 27.44], [-0.74, 2.83, 24.33], [-5.81, 10.37, 23.78], [0.28, 1.29, 22.35], [-4.83, 12.47, 22.17], [1.29, 3.35, 20.74], [-3.79, 10.87, 20.25], [-5.23, 6.85, 31.59], [-2.69, 9.37, 31.07], [-6.26, 8.38, 29.61], [-3.71, 7.33, 29.42], [-3.09, 14.73, 27.98], [-4.75, 8.86, 27.44], [-4.11, 16.24, 24.34], [-4.98, 7.01, 23.83], [-3.07, 14.73, 22.35], [-3.96, 9.0, 22.18], [-6.25, 8.37, 20.71], [-2.87, 7.51, 20.22], [-0.2, 11.88, 31.59], [-1.85, 6.02, 31.07], [-1.23, 13.41, 29.61], [-2.87, 3.98, 29.42], [-2.25, 11.37, 27.98], [-3.91, 5.51, 27.44], [-3.29, 12.89, 24.33], [0.04, 12.05, 23.83], [-2.25, 11.36, 22.36], [-3.14, 5.7, 22.18], [-1.23, 13.4, 20.75], [-2.09, 4.18, 20.22], [0.64, 8.53, 31.59], [-1.02, 2.66, 31.07], [-0.39, 10.06, 29.61], [2.16, 9.01, 29.42], [-1.41, 8.02, 27.98], [1.12, 10.54, 27.44], [-2.44, 9.53, 24.33], [0.9, 8.7, 23.82], [-1.38, 8.01, 22.35], [-2.3, 2.4, 22.2], [-0.39, 10.08, 20.75], [2.87, 9.21, 20.26]], "relaxed_positions_A": [[-4.2, 6.29, 6.81], [-2.11, 4.2, 6.81], [-2.1, 6.3, 6.94], [-4.2, 6.29, 8.84], [-2.1, 4.18, 8.84], [-0.0, 12.58, 9.01], [-2.1, 6.29, 11.06], [-4.2, 6.29, 11.03], [-2.11, 4.2, 11.03], [-4.2, 4.19, 13.1], [-4.19, 6.29, 13.14], [-2.1, 4.19, 13.15], [-2.09, 6.28, 15.22], [-4.19, 6.29, 15.25], [-2.1, 4.19, 15.25], [-0.04, 12.56, 17.3], [-2.04, 6.25, 17.18], [-4.2, 10.48, 6.81], [-2.11, 8.39, 6.81], [-2.1, 10.49, 6.94], [-4.2, 10.48, 8.84], [-2.1, 8.37, 8.84], [-4.19, 8.39, 9.01], [-2.1, 10.48, 11.06], [-4.2, 10.48, 11.03], [-2.11, 8.39, 11.03], [-4.2, 8.38, 13.1], [-4.2, 10.48, 13.14], [-2.1, 8.38, 13.15], [-2.09, 10.47, 15.2], [-4.2, 10.48, 15.24], [-2.11, 8.38, 15.26], [-4.29, 8.44, 17.24], [-2.08, 10.49, 17.17], [-4.2, 14.67, 6.81], [-2.11, 12.58, 6.81], [-6.29, 6.3, 6.94], [-4.2, 14.67, 8.84], [-2.1, 12.57, 8.84], [-4.19, 12.58, 9.01], [-6.29, 6.29, 11.06], [-4.2, 14.67, 11.03], [-2.11, 12.58, 11.03], [-4.2, 12.58, 13.1], [-4.2, 14.67, 13.14], [-2.1, 12.57, 13.15], [-6.28, 6.28, 15.19], [-4.2, 14.67, 15.24], [-2.1, 12.57, 15.25], [-4.19, 12.55, 17.19], [-6.3, 6.32, 17.16], [-0.01, 2.1, 6.81], [-6.3, 8.39, 6.81], [-6.29, 10.49, 6.94], [-0.01, 2.1, 8.84], [-6.29, 8.37, 8.84], [4.19, 8.39, 9.01], [-6.29, 10.48, 11.06], [-0.0, 2.1, 11.03], [-6.3, 8.39, 11.03], [-0.01, 0.0, 13.1], [-0.01, 2.1, 13.14], [-6.29, 8.38, 13.15], [-6.3, 10.49, 15.18], [-0.01, 2.1, 15.25], [-6.29, 8.38, 15.24], [-8.31, 8.34, 17.23], [-6.27, 10.45, 17.17], [-0.01, 6.29, 6.81], [2.08, 4.2, 6.81], [2.09, 6.3, 6.94], [-0.01, 6.29, 8.84], [-6.29, 12.57, 8.84], [-0.0, 4.19, 9.01], [2.09, 6.29, 11.06], [-0.0, 6.29, 11.03], [2.09, 4.2, 11.03], [-0.01, 4.19, 13.1], [-0.01, 6.29, 13.14], [-6.29, 12.58, 13.15], [2.08, 6.3, 15.21], [-0.0, 6.29, 15.24], [2.09, 4.2, 15.25], [0.04, 4.22, 17.32], [2.06, 6.28, 17.17], [-0.01, 10.48, 6.81], [2.08, 8.39, 6.81], [-2.1, 2.11, 6.94], [-0.01, 10.48, 8.84], [2.09, 8.37, 8.84], [-0.0, 8.39, 9.01], [-2.1, 2.1, 11.06], [-0.0, 10.48, 11.03], [2.09, 8.39, 11.03], [-0.01, 8.38, 13.1], [-0.0, 10.48, 13.14], [2.09, 8.38, 13.15], [2.08, 10.48, 15.22], [-0.01, 10.48, 15.24], [2.09, 8.39, 15.26], [-0.02, 8.39, 17.37], [2.03, 10.51, 17.18], [0.97, 5.03, 31.74], [-4.88, 15.93, 31.21], [-0.06, 6.56, 29.76], [-5.89, 13.89, 29.56], [-1.08, 4.52, 28.12], [1.45, 7.03, 27.58], [-1.57, 6.16, 24.47], [1.73, 5.34, 23.94], [-0.55, 4.66, 22.46], [2.79, 7.37, 22.28], [0.51, 6.69, 20.82], [-4.57, 14.3, 20.27], [-6.57, 10.06, 31.74], [-4.04, 12.57, 31.21], [0.78, 3.2, 29.76], [-5.05, 10.54, 29.56], [-0.24, 1.16, 28.12], [-6.09, 12.06, 27.58], [-0.71, 2.83, 24.43], [-5.73, 10.37, 23.8], [0.31, 1.28, 22.45], [-4.82, 12.59, 22.28], [1.31, 3.39, 20.85], [-3.8, 10.87, 20.4], [-5.73, 6.7, 31.74], [-3.2, 9.22, 31.21], [-6.77, 8.23, 29.76], [-4.21, 7.18, 29.56], [-3.59, 14.58, 28.12], [-5.25, 8.71, 27.58], [-4.06, 16.25, 24.44], [-4.95, 6.97, 23.93], [-3.05, 14.71, 22.46], [-3.89, 8.88, 22.28], [-6.22, 8.37, 20.83], [-2.84, 7.47, 20.28], [-0.71, 11.73, 31.74], [-2.36, 5.87, 31.21], [-1.74, 13.26, 29.76], [-3.38, 3.83, 29.56], [-2.76, 11.22, 28.12], [-4.42, 5.36, 27.58], [-3.3, 12.93, 24.48], [0.04, 12.04, 23.91], [-2.29, 11.43, 22.5], [-3.11, 5.7, 22.28], [-1.22, 13.4, 20.85], [-2.1, 4.16, 20.32], [0.13, 8.38, 31.74], [-1.52, 2.51, 31.21], [-0.9, 9.91, 29.76], [1.65, 8.86, 29.56], [-1.92, 7.87, 28.12], [0.61, 10.39, 27.58], [-2.4, 9.5, 24.41], [0.92, 8.65, 23.89], [-1.35, 7.9, 22.45], [-2.29, 2.4, 22.3], [-0.4, 10.06, 20.9], [2.9, 9.23, 20.35]], "largest_force_eV_per_A": 0.04}, "notes_on_the_results": {"warnings": ["MoTe₂ has few states at its Fermi level, which its faces, strain or doping can therefore move, and it's calculated without spin–orbit coupling."]}, "run_times": ["structure search with the learned potential PET-MAD and D3 (162 atoms): 268 s on 16 vCPUs (AMD EPYC).", "r²SCAN+rVV10 relaxation of a slab in our DFT code, 7 runs (60 to 162 atoms): 70 to 1,928 s each on 16 vCPUs (Intel Xeon).", "r²SCAN+rVV10 single point of a slab in our DFT code, 3 runs (162 atoms): 427 to 638 s each on 60 vCPUs (AMD EPYC, Intel Xeon).", "r²SCAN+rVV10 single point of a slab in our DFT code, 4 runs (60 to 102 atoms): 126 to 296 s each on 16 vCPUs (Intel Xeon)."]}